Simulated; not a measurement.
{"formula": "Ba4SnI4", "space_group": "C2/m", "property": "Bader charges", "method": {"name": "r²SCAN+rVV10, with Bader's analysis of the density", "program": "our DFT code", "known_error": "In our tests on over 100 crystals, our DFT code's and VASP's mean charges of an element differed by 0.01 e in the median, and by about 0.3 e at most, in perchlorates, where our DFT code's match a calculation with all the electrons."}, "notes": ["A Bader charge is not an oxidation state: in a salt it's usually smaller, and in an alloy it also counts how the atoms share the space.", "Our own script averages the atoms' charges, and gives any maximum of the density on a bond between two like atoms of a non-metal or metalloid to those atoms.", "The values leave out spin–orbit coupling."], "caution": "The crystal's structure or ground state is in some doubt; see the notes after the results.", "structure": {"cell": {"a": 16.791, "b": 5.067, "c": 11.564, "beta": 116.97}, "sites": [["Ba", "4i", 0.1825, 0, 0.2852], ["Ba", "4i", 0.415, 0, 0.1099], ["Sn", "2a", 0, 0, 0], ["I", "4i", 0.2084, 0, 0.8061], ["I", "4i", 0.3904, 0, 0.575]], "relaxed_in": "r²SCAN+rVV10", "starting_structure": "a calculated one from the Alexandria database"}, "values": {"mean_charges_e": {"Ba": 1.35, "Sn": -2.14, "I": -0.81}, "mean_basin_volumes_Å3": {"Ba": 31.7, "Sn": 63.0, "I": 58.5}}, "ground_state": {"method": "r²SCAN+rVV10", "program": "our DFT code", "energy_above_hull_meV_per_atom": 18, "magnetic_order": "none"}, "notes_on_the_results": {"notes": ["The basins leave out 3% of the cell, where the density is under 0.001 electrons per bohr³.", "The remaining notes are on the crystal's structure and ground state.", "In r²SCAN+rVV10, a gap as narrow as this crystal's is often half the real one, or less."]}, "run_times": {"this_property": ["Our DFT code, r²SCAN+rVV10 single point with Bader charges (9 atoms, 108 k-points): 15 s on 16 vCPUs (Intel Xeon)."]}}